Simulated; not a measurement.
{"formula": "BaSrH2Se", "space_group": "Cmcm", "property": "orbital make-up of the electronic states", "method": {"name": "r²SCAN, with Löwdin's projections of the states", "program": "our DFT code", "known_error": "In our tests on 61 crystals, our DFT code and VASP agreed within 0.05 eV on a centre and 1 point on a share nine times in ten, but another choice of orbitals often changes a share by 10 to 60% of itself, and typically moves a centre by 0.1 eV, or by 0.3 for an early metal's d and 0.7 for a metal's p."}, "notes": ["Our DFT code projects the states on free atoms' orbitals, made orthogonal by Löwdin's method, and our own script averages over energy, so counts and shares are approximate.", "A shell's centre is the mean energy of the middle 80% of its filled states, over all its element's atoms, and its marks are the means around their 10% and 90% points. Its count includes its share of the bonds, so a formally empty shell has one too.", "Energies are from the valence-band top, and states are counted down to −12 eV, or −17 for Ba 5p and Se 4p. A shell may have gaps between its marks, so its centre is a mean and needn't be a level. Weight in a distant band can pull a mark far out, and the centre too.", "The shares of the highest filled and the lowest empty state are means over any states that are degenerate with them. Those within 0.3 eV can differ, since a flatter band nearby can outweigh that state.", "The rest of the states lies in shells that aren't named, such as most elements' outer s, or in no orbital, as between the atoms. Most metals' empty p shells aren't projected on, so their neighbours' counts and shares take in part of that weight.", "The empty d shells of Ba and Sr are projected on for the shares, and not for the counts.", "The d shells of Ba and Sr are wide enough to take in part of the neighbours' states, so their weight in the filled states can be too high.", "These states are calculated without spin–orbit coupling, which would split Ba 5p and Se 4p.", "The remaining notes are on the crystal's structure and ground state.", "The gap in r²SCAN is typically 20 to 30% too narrow, by our tests."], "structure": {"cell": {"a": 4.3, "b": 13.315, "c": 8.32}, "sites": [["Ba", "4c", 0, 0.2621, 0.25], ["Sr", "4a", 0, 0, 0], ["H", "8f", 0, 0.1784, 0.5668], ["Se", "4c", 0, 0.5512, 0.25]], "relaxed_in": "r²SCAN", "starting_structure": "a calculated one from the Alexandria database"}, "values": {"filled_shells": {"Ba 5p": {"electrons_per_atom": 6.0, "centre_eV": -12.02, "lower_mark_eV": -12.2, "upper_mark_eV": -11.7}, "H 1s": {"electrons_per_atom": 1.6, "centre_eV": -1.11, "lower_mark_eV": -2.2, "upper_mark_eV": -0.6}, "Se 4p": {"electrons_per_atom": 5.5, "centre_eV": -1.18, "lower_mark_eV": -2.1, "upper_mark_eV": -0.7}}, "shares_within_0.3_eV_of_the_valence_band_top_percent": {"Se 4p": 52, "H 1s": 37, "Ba 5d": 5, "Sr 4d": 3, "the rest": 3}, "shares_within_0.3_eV_of_the_conduction_band_bottom_percent": {"Sr 4d": 66, "Ba 5d": 22, "Se 4p": 2, "H 1s": 1, "the rest": 8}, "shares_of_the_highest_filled_state_percent": {"Se 4p": 60, "H 1s": 35, "Ba 5d": 1, "the rest": 3}, "shares_of_the_lowest_empty_state_percent": {"Sr 4d": 69, "Ba 5d": 23, "Se 4p": 1, "H 1s": 1, "the rest": 6}}, "ground_state": {"method": "r²SCAN", "program": "our DFT code", "energy_above_hull_meV_per_atom": 39, "magnetic_order": "none"}, "notes_on_the_results": {"notes": ["The highest energy at which Ba 5p holds most of the states is −11.70 eV, and the next band begins 0.25 eV above that."]}, "run_times": {"this_property": ["Our DFT code, r²SCAN single point with density of states, 2 runs (10 atoms, 108 k-points, 1,372-point k-mesh for the density of states): 20 to 24 s each on 16 vCPUs (Intel Xeon).", "Of these, the runs added for the analysis of the shells (methods run: r²SCAN) used 6.4 vCPU-minutes.", "Of these, the runs added for the analysis of the band edges (methods run: r²SCAN) used 5.3 vCPU-minutes.", "A calculation may also rest on runs that weren't added for it."]}}